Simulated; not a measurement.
{"material": "amorphous SiO₂/largely crystalline HfO₂ with an oxide layer of 75% Cs and 25% Pb", "family": "dipole layers between amorphous silica and largely crystalline hafnia", "design": {"dopant": "Cs", "codopant": "Pb", "share": 25}, "added_cations_1e14_per_cm2": {"Cs": 5.44, "Pb": 1.81}, "method": "Learned potentials made this structure. NEP89 quenched the two films, and PET-MAD relaxed them, and then, with every mass set to 25 u, melted the middle of the stack at 5000 K, held it at 3200 K for 4.5 ps, cooled it to 1400 K in 9 ps and then to 100 K, and relaxed it. r²SCAN at 500 eV (PAW, Γ point, dipole correction) then relaxed it for up to 12 steps, towards 0.12 eV/Å. Atoms tagged 0 stayed where the potentials put them, and those tagged 2 moved as one body. The undoped stacks' and crystalline oxides' values were calculated beforehand in the DFT code, with the same PAW files. A threshold shift is the vacuum step of a blank, which is the same stack with a layer of HfO₂, less this stack's.", "check_against_measurements": "This method missed its check: for six elements, differences between mean shifts were 0.32 V off, where 0.25 was allowed and predicting no change gives 0.44. That supports a large change's direction, and not its size. The other quantities are unchecked. No measured shift was compared for Cs. No measured shift was compared for Pb.", "limits": "There is no silicon channel, gate metal or fixed charge, and the layer was put at the interface by hand. The potentials have no explicit long-range electrostatics. PET-MAD's energies favour large dipoles more than r²SCAN's do, so it probably exaggerates differences between layers. The slab's free faces can set its gap. The melt's height is fixed by an assumed volume for each oxide, which the added thickness mostly repeats.", "note": "This is one small glass. Its step scatters from glass to glass by 0.6 to 1.2 V, depending on the layer, so only the mean of many is a prediction. A state's shares are as the DFT code divides it among the atoms, and another division would give other shares.", "zero_of_the_shifts": "The blank only adds HfO₂ to HfO₂, which should shift nothing, yet its vacuum step lies 0.26 ± 0.05 V from that of the stack with no layer, for an unknown cause. So the zero of these shifts is unsure by about that much, and those from the blank were mostly more negative than the measured ones.", "threshold_shift_of_all_cells_V": {"mean": -2.036, "standard_error": 0.105, "cells": 127, "mean_from_the_stack_with_no_layer": -1.767}, "r2SCAN": {"vacuum_step_hafnia_less_silica_eV": 0.486, "slab_gap_eV": 3.24, "highest_filled_state_shares": {"O": 0.8, "Si": 0.0, "Hf": 0.04, "Cs": 0.01, "Pb": 0.15}, "lowest_empty_state_shares": {"O": 0.59, "Si": 0.15, "Hf": 0.01, "Cs": 0.14, "Pb": 0.11}, "threshold_shift_V": -2.414, "largest_force_left_eV_per_angstrom": 0.059, "dopants": {"Cs": {"effective_coordination_number": 4.0, "oxygen_bond_angstrom": 3.001, "share_of_its_oxygens_on_Si": 0.35, "share_of_its_oxygens_on_Hf": 0.65}, "Pb": {"effective_coordination_number": 4.06, "oxygen_bond_angstrom": 2.309, "share_of_its_oxygens_on_Si": 0.0, "share_of_its_oxygens_on_Hf": 1.0}}, "Si_O_Si_bridges": 47, "oxygens_on_one_Si": 2, "O_O_bonds": 0}, "structure_from_the_learned_potentials": {"cell_angstrom": [10.5, 10.5, 30.0], "elements": "O O O O Si O O Si Si Si O O Si O O O O Si Si O O O O O Si Si O Si O O O O O Si Si Si O Si Si Si Si O O O O O O Si O O O O O O O O O O Si Si Si O O Si O O Si O O O Si O O O O O Hf O O Hf O O O O Hf O O O O O O O Hf O Hf O Hf O O Hf O O Hf Hf Hf Hf O Hf Hf O O Hf O O Hf O O O O O O Hf Hf O Hf O O O O O Hf Hf Hf O O Hf O Hf O O Hf O O O O O Cs Pb Cs O Cs O Pb Cs Cs O Cs", "tags": "1011010000011000100100010110010101111111100011011001010111101110100100012111122221221221111122111222111211122112121221212111211212122222122112221111111111111", "positions_angstrom": [[2.716, 7.132, 9.672], [8.428, 9.501, 7.265], [1.216, 2.462, 9.512], [1.099, 6.188, 12.867], [6.46, 1.243, 5.789], [7.31, 6.598, 11.474], [7.334, 5.438, 5.506], [0.918, 10.482, 6.303], [5.293, 10.36, 8.034], [8.407, 6.592, 5.964], [3.147, 2.494, 5.872], [7.175, 5.242, 13.757], [6.684, 7.927, 10.813], [2.041, 4.934, 5.842], [6.105, 4.55, 7.756], [6.341, 0.931, 7.381], [5.225, 10.442, 9.63], [0.314, 2.493, 8.116], [7.405, 8.448, 7.961], [1.907, 9.958, 9.878], [0.814, 1.424, 7.025], [8.409, 8.034, 5.134], [5.873, 8.886, 7.572], [4.537, 5.166, 9.996], [0.693, 5.272, 6.71], [5.343, 10.421, 11.232], [5.661, 1.432, 11.817], [3.574, 0.929, 5.917], [9.287, 2.164, 8.509], [5.386, 2.824, 9.61], [3.861, 0.274, 7.393], [3.876, 10.061, 11.815], [2.281, 0.068, 5.405], [0.567, 9.468, 9.091], [2.338, 7.329, 12.943], [0.394, 5.106, 11.871], [3.53, 6.586, 12.036], [1.181, 6.714, 9.416], [9.077, 1.29, 9.854], [7.667, 5.172, 12.274], [2.292, 10.055, 11.444], [7.872, 6.982, 7.456], [10.147, 10.115, 5.354], [5.003, 0.852, 5.119], [6.418, 9.282, 11.751], [0.21, 7.982, 9.597], [0.218, 3.897, 7.375], [6.444, 2.477, 10.796], [1.748, 1.06, 11.855], [9.927, 5.966, 5.939], [1.153, 6.205, 7.937], [5.2, 7.624, 10.25], [7.592, 0.254, 5.128], [1.758, 8.727, 12.221], [3.555, 4.084, 7.883], [7.526, 1.41, 10.203], [0.658, 5.523, 10.348], [7.027, 3.835, 11.456], [0.904, 2.264, 11.124], [6.264, 4.364, 6.124], [3.992, 6.6, 10.484], [9.797, 10.369, 9.555], [9.315, 5.002, 12.173], [4.898, 4.13, 8.796], [9.825, 1.902, 11.168], [6.743, 2.852, 5.674], [3.355, 4.049, 6.257], [1.111, 3.624, 12.013], [0.94, 9.397, 7.507], [4.732, 4.597, 5.568], [8.635, 9.6, 5.656], [7.572, 8.446, 9.569], [4.494, 9.585, 23.066], [8.695, 6.126, 19.381], [0.394, 4.298, 17.738], [9.694, 7.903, 17.396], [9.453, 4.211, 19.102], [7.263, 0.838, 24.825], [1.965, 9.583, 22.86], [0.723, 2.585, 24.448], [7.262, 7.841, 24.837], [6.485, 1.646, 16.18], [7.262, 4.334, 24.832], [4.819, 4.339, 24.874], [6.686, 3.074, 17.422], [4.819, 7.833, 24.877], [4.498, 2.587, 23.061], [10.168, 1.234, 17.444], [3.026, 9.113, 19.103], [5.768, 0.763, 20.829], [0.087, 2.318, 19.951], [2.881, 7.59, 14.381], [5.968, 2.586, 24.454], [9.741, 9.584, 23.069], [4.507, 4.435, 19.245], [3.215, 6.102, 19.227], [6.89, 2.542, 20.792], [4.821, 0.837, 24.877], [7.214, 6.094, 22.876], [5.966, 9.585, 24.458], [0.617, 4.621, 20.492], [3.168, 4.334, 21.236], [9.431, 0.859, 19.232], [0.717, 6.086, 24.45], [1.832, 2.787, 20.706], [1.887, 9.432, 20.672], [0.204, 9.918, 19.8], [3.38, 7.835, 23.345], [5.962, 6.086, 24.458], [8.349, 4.248, 21.158], [2.682, 0.846, 21.018], [8.627, 7.837, 23.359], [5.106, 4.346, 17.286], [7.212, 9.587, 22.872], [7.146, 6.058, 20.764], [4.497, 6.087, 23.058], [10.075, 4.339, 24.879], [8.217, 9.673, 19.091], [2.016, 7.838, 24.824], [8.331, 0.848, 21.201], [9.743, 6.089, 23.064], [1.911, 6.027, 20.781], [6.953, 9.583, 20.727], [0.782, 7.564, 20.229], [3.383, 4.336, 23.342], [3.149, 7.816, 21.297], [5.874, 7.812, 21.196], [1.969, 2.588, 22.86], [8.385, 7.923, 21.188], [2.016, 4.332, 24.817], [4.537, 7.745, 19.723], [3.384, 0.836, 23.343], [8.63, 4.337, 23.357], [10.076, 0.837, 24.877], [9.745, 2.589, 23.065], [0.721, 9.583, 24.449], [5.846, 4.372, 20.867], [8.633, 0.836, 23.354], [2.016, 0.833, 24.813], [5.786, 6.211, 19.176], [9.534, 8.057, 19.282], [1.966, 6.092, 22.864], [10.074, 7.834, 24.881], [7.218, 2.591, 22.871], [2.858, 3.022, 19.003], [5.61, 2.654, 19.121], [6.85, 6.861, 16.661], [4.386, 0.649, 18.947], [4.391, 10.457, 14.949], [5.688, 9.21, 19.034], [1.898, 7.269, 16.949], [8.18, 4.367, 17.4], [1.436, 2.564, 17.112], [9.755, 5.3, 15.269], [8.627, 10.174, 15.711], [8.082, 2.492, 19.083], [4.491, 4.401, 14.16]]}, "structure_after_r2SCAN": {"cell_angstrom": [10.5, 10.5, 30.0], "elements": "O O O O Si O O Si Si Si O O Si O O O O Si Si O O O O O Si Si O Si O O O O O Si Si Si O Si Si Si Si O O O O O O Si O O O O O O O O O O Si Si Si O O Si O O Si O O O Si O O O O O Hf O O Hf O O O O Hf O O O O O O O Hf O Hf O Hf O O Hf O O Hf Hf Hf Hf O Hf Hf O O Hf O O Hf O O O O O O Hf Hf O Hf O O O O O Hf Hf Hf O O Hf O Hf O O Hf O O O O O Cs Pb Cs O Cs O Pb Cs Cs O Cs", "tags": "1011010000011000100100010110010101111111100011011001010111101110100100012111122221221221111122111222111211122112121221212111211212122222122112221111111111111", "positions_angstrom": [[2.654, 7.045, 9.748], [8.428, 9.501, 7.265], [1.197, 2.442, 9.52], [1.007, 6.168, 12.833], [6.46, 1.243, 5.789], [7.274, 6.58, 11.46], [7.334, 5.438, 5.506], [0.918, 10.482, 6.303], [5.293, 10.36, 8.034], [8.407, 6.592, 5.964], [3.147, 2.494, 5.872], [6.939, 5.067, 13.635], [6.635, 7.905, 10.81], [2.041, 4.934, 5.842], [6.105, 4.55, 7.756], [6.341, 0.931, 7.381], [5.199, 10.418, 9.626], [0.314, 2.493, 8.116], [7.405, 8.448, 7.961], [1.898, 9.897, 9.9], [0.814, 1.424, 7.025], [8.409, 8.034, 5.134], [5.873, 8.886, 7.572], [4.529, 5.134, 10.017], [0.693, 5.272, 6.71], [5.318, 10.41, 11.236], [5.657, 1.428, 11.77], [3.574, 0.929, 5.917], [9.287, 2.164, 8.509], [5.349, 2.775, 9.541], [3.861, 0.274, 7.393], [3.852, 10.065, 11.819], [2.281, 0.068, 5.405], [0.564, 9.436, 9.094], [2.275, 7.249, 13.0], [0.292, 5.075, 11.876], [3.495, 6.534, 12.1], [1.123, 6.66, 9.44], [9.058, 1.257, 9.828], [7.567, 5.112, 12.209], [2.268, 10.012, 11.472], [7.872, 6.982, 7.456], [10.147, 10.115, 5.354], [5.003, 0.852, 5.119], [6.387, 9.264, 11.736], [0.175, 7.953, 9.581], [0.218, 3.897, 7.375], [6.43, 2.432, 10.711], [1.686, 1.016, 11.856], [9.927, 5.966, 5.939], [1.153, 6.205, 7.937], [5.14, 7.596, 10.272], [7.592, 0.254, 5.128], [1.76, 8.696, 12.281], [3.555, 4.084, 7.883], [7.497, 1.345, 10.126], [0.522, 5.475, 10.331], [7.041, 3.806, 11.282], [0.857, 2.233, 11.13], [6.264, 4.364, 6.124], [3.954, 6.551, 10.55], [9.796, 10.348, 9.526], [9.221, 4.96, 12.195], [4.898, 4.13, 8.796], [9.779, 1.86, 11.156], [6.743, 2.852, 5.674], [3.355, 4.049, 6.257], [1.032, 3.597, 12.008], [0.94, 9.397, 7.507], [4.732, 4.597, 5.568], [8.635, 9.6, 5.656], [7.536, 8.426, 9.567], [3.811, 8.72, 23.089], [8.055, 5.282, 19.434], [-0.235, 3.424, 17.799], [9.137, 7.051, 17.441], [8.816, 3.362, 19.158], [6.58, -0.026, 24.849], [1.282, 8.718, 22.883], [0.04, 1.72, 24.471], [6.579, 6.976, 24.861], [6.054, 1.023, 16.006], [6.579, 3.469, 24.855], [4.136, 3.474, 24.898], [6.099, 2.283, 17.429], [4.136, 6.968, 24.9], [3.815, 1.722, 23.084], [9.62, 0.358, 17.488], [2.346, 8.24, 19.138], [5.097, -0.084, 20.873], [-0.583, 1.463, 19.992], [2.729, 7.448, 14.473], [5.285, 1.721, 24.478], [9.058, 8.72, 23.092], [3.866, 3.582, 19.237], [2.55, 5.242, 19.219], [6.234, 1.686, 20.802], [4.138, -0.027, 24.9], [6.531, 5.229, 22.9], [5.283, 8.72, 24.481], [-0.044, 3.767, 20.532], [2.504, 3.474, 21.248], [8.782, -0.0, 19.25], [0.034, 5.221, 24.474], [1.162, 1.933, 20.744], [1.214, 8.553, 20.711], [-0.467, 9.063, 19.855], [2.697, 6.971, 23.369], [5.279, 5.222, 24.481], [7.681, 3.381, 21.174], [2.028, -0.015, 21.026], [7.944, 6.972, 23.382], [4.472, 3.505, 17.271], [6.529, 8.722, 22.896], [6.483, 5.206, 20.786], [3.814, 5.223, 23.081], [9.392, 3.474, 24.902], [7.563, 8.814, 19.093], [1.333, 6.974, 24.847], [7.663, -0.007, 21.2], [9.06, 5.224, 23.088], [1.266, 5.165, 20.801], [6.295, 8.729, 20.746], [0.12, 6.706, 20.293], [2.7, 3.472, 23.366], [2.493, 6.941, 21.318], [5.202, 6.952, 21.224], [1.286, 1.723, 22.883], [7.713, 7.08, 21.205], [1.333, 3.468, 24.84], [3.882, 6.887, 19.746], [2.702, -0.029, 23.366], [7.948, 3.473, 23.381], [9.393, -0.028, 24.9], [9.062, 1.724, 23.088], [0.038, 8.718, 24.473], [5.181, 3.515, 20.87], [7.95, -0.028, 23.378], [1.333, -0.031, 24.837], [5.139, 5.361, 19.186], [8.899, 7.209, 19.324], [1.284, 5.227, 22.887], [9.391, 6.969, 24.905], [6.535, 1.727, 22.894], [2.19, 2.158, 19.023], [4.972, 1.796, 19.107], [6.328, 6.192, 16.759], [3.669, -0.183, 19.055], [3.804, 10.085, 15.13], [5.021, 8.367, 19.071], [1.338, 6.558, 16.89], [7.555, 3.591, 17.414], [0.838, 1.726, 17.154], [9.238, 4.399, 15.348], [8.16, 9.415, 15.605], [7.448, 1.648, 19.068], [4.382, 3.85, 14.179]]}, "run_times": ["melt and quench of 2 cells with the learned potential PET-MAD, 64 runs (157 atoms): 2,016 to 4,639 s each on 4 vCPUs (AMD EPYC, Intel Xeon).", "r²SCAN relaxation, 127 runs (157 atoms): 111 to 1,214 s each on 16 vCPUs (AMD EPYC, Intel Xeon).", "HSE06 single point, 4 runs (157 atoms): 427 to 659 s each on 16 vCPUs (AMD EPYC)."]}